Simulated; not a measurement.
{"fragment": "Cl", "formula": "Cl", "covered_by": "(CH3)3CN*, 4 in the cell, or 2.4 a nm²", "face": "tetragonal MoSi₂(112)", "about": "Part of a network of reactions for the thermal atomic layer deposition of MoSi2 on itself. The slab was cut from the crystal at rev-vdW-DF2's lattice (a = 3.215, c = 7.867 Å), and is 8.3 Å thick, with its lowest 57% of atoms held and Si outermost. In rev-vdW-DF2 it had the lowest surface energy of 19 endings of 9 low-index faces that aren't polar, each in its smallest cell, at chemical potentials midway between those of the film's equilibria with its two neighbouring solids. In rev-vdW-DF2's tests of this slab with Cl, CO and an adatom, a finer k-mesh than the energies' moved an energy of adsorption by up to 0.02 eV (1.8%), a wider cell (where the site was the same) by 0.03 eV (2.3%), and more held layers by 0.09 eV (7.4%), where the percentages are of those energies' mean size. Its outer atoms shift off their symmetric places, in patterns that lie within 0.02 eV a cell of one another. The film is taken to be this form of the crystal, though it may grow in another, or be amorphous.", "method": "Plane-wave PAW DFT in our DFT code. rev-vdW-DF2 made the structures and vibrations, from starts that learned potentials proposed, and r²SCAN+rVV10, optB88-vdW and RPBE are single points on those structures. optB88-vdW is close kin to rev-vdW-DF2, so their agreement shows little. RPBE has no dispersion, so it binds large fragments too weakly, to the slab and to each other. A star marks what is adsorbed. Energies are electronic, with no zero-point energy unless they say so. PET-MAD ran with D3 dispersion. The slab is Mo32Si80, with its lowest 64 atoms held, in a cell of 1.65 nm² by 25 Å, with a dipole correction. Its k-mesh is 2×2 shifted for structures and 2×2 shifted for energies, which are extrapolated from a Gaussian smearing of 0.2 eV. Each energy had a search for lower electronic states. rev-vdW-DF2's also tested for a magnet, and the other methods have spin only where it found one. In a bond or a structure the slab's atoms are marked (s) and the layer's (l), and z is from the slab's highest atom under the layer alone. Atoms count as bonded within 1.22 times the sum of their covalent radii plus 0.1 Å, and hollows of different stacking aren't told apart. Wavenumbers are with the slab held still, so by the reduced mass the stretch of a bond to one of its atoms is too low, by up to about half where that atom is much the lighter. The layer is held still too, so the stretch of a heavy atom's bond to one of its light atoms can be several times too low. The layer's copies are spectators, and whatever the equation names is added to them. Every structure has that same count, which stay whole on the slab but are arranged anew, and its energy is taken against the layer alone, as its own search arranged it, which needn't be the lowest way. What is added can squeeze the spectators into the rest of a small cell, which can cost more than on a wide face at this coverage. Only a metal atom that is added, bare or in a complex, may bond to spectators, and not if one of its ligands is their like. Any other bond to one counts as another species, and so as another step. Whether such a layer would form, or last at a process's temperature, isn't tested here.", "the_layer_alone_in_rev-vdW-DF2": {"copies_by_their_bonds": {"N to 1 Mo and 2 Si": 4}}, "known_errors": ["Against 9 binding energies of H, O and small molecules on Ru, Rh and Ir, derived from measurements, the mean absolute error was 0.33 eV (29% of the mean size) in rev-vdW-DF2, 0.49 (43%) in r²SCAN+rVV10, 0.33 (29%) in optB88-vdW and 0.29 (25%) in RPBE. In rev-vdW-DF2, all of them were too strong. RPBE's error is mostly that of NH₃ and two alkanes, which it binds too weakly or not at all. In rev-vdW-DF2, 7 differences between them of over 0.2 eV (0.61 on average) were 25% off, and 100% had the right sign. So rev-vdW-DF2 missed our pass mark (0.2 eV and 25%, with differences under 50% off and 85% right in sign). Trends between faces are barely tested. No measured case had a halogen, a precursor or a large ligand, or was on Mo or a compound.", "That check is of clean faces. Among spectators only two values were checked, water's binding among O on Ru and CO's barrier to burning among O on Rh (with 0.44 of a layer, against the measured 0.5), and the mean absolute error was 0.18 eV (20% of the mean size) in rev-vdW-DF2, 0.33 (37%) in r²SCAN+rVV10, 0.18 (21%) in optB88-vdW and 0.27 (30%) in RPBE. These are too few for a pass.", "A lower arrangement may exist. A fragment that is no step's reactant has seldom had such a start.", "Of 161 random states and tops on covered faces, a search twice as long from another seed found one lower by over 0.1 eV for 29 (18%), by 1.12 eV at most, and only a higher one for 25. It found one for 1 of the 2 that had none.", "In 14 random cases with no spin in the narrower cells, VASP's r²SCAN+rVV10 gave the saddles' heights over their two ends within 0.008 eV of this program's on average (1.0% of their mean size), and 0.04 eV at worst."], "search": "The learned potential PET-MAD relaxed 72 starts, and then 32 changes to the lowest. Another learned potential relaxed the lowest again. DFT relaxed 3 of the proposed structures.", "reaction": "Cl(g) → Cl*", "its_energy_eV": {"covered": {"rev-vdW-DF2": -3.74, "r²SCAN+rVV10": -3.84, "optB88-vdW": -3.76, "RPBE": -3.15, "range": "0.69 eV, 19% of their mean size (0.10 eV without RPBE)", "signs": "agree"}, "clean": {"rev-vdW-DF2": -3.78, "r²SCAN+rVV10": -3.88, "optB88-vdW": -3.77, "RPBE": -3.45}}, "rise_from_the_clean_face_eV": {"rev-vdW-DF2": 0.03, "r²SCAN+rVV10": 0.04, "optB88-vdW": 0.0, "RPBE": 0.3, "range": "0.30 eV, of values near zero (0.04 eV without RPBE)", "signs": "too near zero to tell"}, "in_rev-vdW-DF2": {"bonded": "Cl to 1 Si", "bonded_on_the_clean_face": "Cl to 1 Si", "bonds_to_the_slab_Å": {"Cl1–Si(s)": [2.19]}, "bader_charge_e": -0.74, "work_function_eV": {"the_layer_alone": 3.35, "with_it": 3.54}, "to_the_nearest_spectators_Å": ["Cl1–H(l) 2.60", "Cl1–H(l) 2.60", "Cl1–H(l) 3.25"], "structure_Å": "Cl1 0.00 0.00 2.25; Si(s) -0.18 -0.48 0.11; H(l) 1.21 -2.30 2.34; H(l) -2.56 -0.08 1.82; H(l) -2.08 2.49 2.51"}, "notes": ["Some of the clean face's values are from a cell of another width."], "run_times": ["a search for a fragment's layers with the learned potential PET-MAD (224 atoms): 6,146 s on 16 vCPUs (AMD EPYC).", "anneals by molecular dynamics, and relaxations with a learned potential, and not DFT (168 atoms): 145 s on one shared H100.", "relaxations with a learned potential, and not DFT, 2 runs (168 to 169 atoms): 2 s each on one shared H100.", "rev-vdW-DF2 relaxation of a slab in our DFT code, 5 runs (168 to 169 atoms): 126 to 250 s each on 16 vCPUs (AMD EPYC).", "rev-vdW-DF2 single point on a slab in our DFT code, with a search for lower electronic states, 4 runs (168 to 169 atoms): 89 to 353 s each on 16 vCPUs (AMD EPYC, Intel Xeon).", "a search for a fragment's poses with the learned potential PET-MAD (113 atoms): 149 s on 16 vCPUs (Intel Xeon).", "a search for a fragment's poses among spectators with the learned potential PET-MAD (169 atoms): 581 s on 16 vCPUs (Intel Xeon).", "r²SCAN+rVV10 single point on a slab in our DFT code, with a search for lower electronic states, 2 runs (168 to 169 atoms): 99 to 100 s each on 16 vCPUs (AMD EPYC).", "optB88-vdW single point on a slab in our DFT code, with a search for lower electronic states, 2 runs (168 to 169 atoms): 41 to 203 s each on 16 vCPUs (AMD EPYC, Intel Xeon).", "RPBE single point on a slab in our DFT code, with a search for lower electronic states, 2 runs (168 to 169 atoms): 65 to 84 s each on 16 vCPUs (Intel Xeon).", "rev-vdW-DF2 force constants of an adsorbate by finite differences in our DFT code (169 atoms): 345 s on 16 vCPUs (Intel Xeon)."]}